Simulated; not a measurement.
{"formula": "CaCuMg14O16", "space_group": "Pmmm", "property": "relaxed structure and formation energy", "method": {"name": "r²SCAN+U (U = 3 eV on Cu)", "program": "dft", "known_error": "On oxides, oxysalts and halides of mono- and divalent Cu in our tests, each left out of the fit of its elements' energies, it missed measured formation enthalpies by 0.02 eV per atom on average. Its competing phases and elements may have used any of our builds. Put on one zero, their energies agreed within 0.13 meV per atom in nine of ten, but about one magnetic run in fifty ended in another state."}, "notes": ["A learned potential took the relaxation's first steps, and DFT finished it. No distortion of lower symmetry was looked for, except any that an order of spins or orbitals brings, so the crystal may be unstable against one.", "The hull is built from a list of measured and predicted phases of these elements, in the same method. Most of those were relaxed by a learned potential and then loosely by DFT, which in a few left the potential's cell as it was.", "The energies of the metals with a U, and of O₂, F₂ and Cl₂, each have a shift that is fitted to measured formation enthalpies.", "A label such as Mg1 counts that element's sites, in the structure's order.", "The formation energy is relative to fcc Ca, Cu's fitted energy, hcp Mg and O₂'s fitted energy.", "In our tests on ten oxides and oxychlorides of divalent Cu, the gap in r²SCAN with a U missed measured ones by 0.4 eV on average, and was from 1.0 too narrow to 0.4 too wide.", "r²SCAN+U can choose the wrong magnetic order, or give one to a crystal that really has none.", "With a U, an order of the d orbitals can distort a crystal far more than it really does."], "caution": "Some of these results are doubtful; see the notes after them.", "values": {"formation_energy_eV_per_atom": -2.874, "energy_above_hull_meV_per_atom": 50, "band_gap_eV": 1.43, "density_g_per_cm3": 3.77, "volume_Å3_per_atom": 9.63, "magnetic_order": "antiferromagnetic", "kind_of_order_is_decided_in_this_method": true, "net_moment_μB_per_formula_unit": 0.0, "dimensions_of_bonding": 3, "is_polar": false, "nearest_neighbours_Å": {"Mg–O": 2.0, "Cu–O": 2.04, "Ca–O": 2.14}, "neighbours": {"Ca": "6 O (2 at 2.14, 2 at 2.22 and 2 at 2.27 Å) [CaO₆ octahedron]", "Cu": "6 O (2 at 2.04, 2 at 2.14 and 2 at 2.19 Å) [CuO₆ octahedron]", "Mg1, Mg3, Mg4, Mg5, Mg6 and Mg7": "6 O at 2.00 to 2.19 Å [MgO₆ octahedron, angles 86 to 95°]", "Mg2": "6 O (2 at 2.00, 2 at 2.08 and 2 at 2.14 Å) [MgO₆ octahedron]", "O1": "2 Ca at 2.14 Å and 4 Mg (2 at 2.16 and 2 at 2.19 Å)", "O2, O3 and O9": "6 Mg at 2.06 to 2.15 Å", "O4": "4 Mg (2 at 2.08 and 2 at 2.13 Å) and 2 Cu at 2.14 Å", "O5 and O7": "5 Mg at 2.00 to 2.16 Å and 1 Ca at 2.22 to 2.27 Å", "O6": "1 Cu at 2.04 Å and 5 Mg (2 at 2.12, 2 at 2.14 and 1 at 2.19 Å)", "O8": "5 Mg (2 at 2.06, 1 at 2.08 and 2 at 2.14 Å) and 1 Cu at 2.19 Å"}, "shortest_distances_of_other_pairs_Å": {"Cu–Mg": 2.95, "Mg–Mg": 2.97, "Ca–Mg": 3.04}, "lowest_mixture_of_other_formulas": [{"formula": "MgO", "space_group": "Fm-3m", "share_of_atoms": 0.875, "formation_energy_eV_per_atom": -3.047, "structure_is_from": "the Materials Project"}, {"formula": "Ca2CuO3", "space_group": "Immm", "share_of_atoms": 0.075, "formation_energy_eV_per_atom": -2.476, "structure_is_from": "the Materials Project"}, {"formula": "CaCu3O4", "space_group": "Pm-3n", "share_of_atoms": 0.05, "formation_energy_eV_per_atom": -1.446, "structure_is_from": "the Materials Project"}], "energy_above_that_mixture_meV_per_atom": 50}, "structure": {"cell": {"a": 4.276, "b": 8.442, "c": 8.538}, "sites": [["Ca", "1a", 0, 0, 0], ["Cu", "1g", 0, 0.5, 0.5], ["Mg", "1c", 0, 0, 0.5], ["Mg", "1e", 0, 0.5, 0], ["Mg", "2o", 0.5, 0.256, 0], ["Mg", "2p", 0.5, 0.2542, 0.5], ["Mg", "2s", 0.5, 0, 0.2562], ["Mg", "2t", 0.5, 0.5, 0.2503], ["Mg", "4u", 0, 0.2558, 0.2521], ["O", "1b", 0.5, 0, 0], ["O", "1d", 0.5, 0, 0.5], ["O", "1f", 0.5, 0.5, 0], ["O", "1h", 0.5, 0.5, 0.5], ["O", "2m", 0, 0.2626, 0], ["O", "2n", 0, 0.2588, 0.5], ["O", "2q", 0, 0, 0.2653], ["O", "2r", 0, 0.5, 0.2434], ["O", "4v", 0.5, 0.2501, 0.251]], "relaxed_in": "r²SCAN+U (U = 3 eV on Cu)", "before_relaxation": {"source": "a calculated one from the Alexandria database", "space_group": "P4/mmm", "cell": {"a": 8.587, "c": 4.325}, "sites": [["Ca", "1a", 0, 0, 0], ["Cu", "1c", 0.5, 0.5, 0], ["Mg", "2f", 0, 0.5, 0], ["Mg", "4j", 0.2542, 0.2542, 0], ["Mg", "4m", 0.2561, 0, 0.5], ["Mg", "4o", 0.2525, 0.5, 0.5], ["O", "1b", 0, 0, 0.5], ["O", "1d", 0.5, 0.5, 0.5], ["O", "2e", 0, 0.5, 0.5], ["O", "4k", 0.2506, 0.2506, 0.5], ["O", "4l", 0.2637, 0, 0], ["O", "4n", 0.2501, 0.5, 0]]}}, "notes_on_the_results": {"notes": ["The crystal's relaxation began in space group P4/mmm with 32 atoms in the primitive cell, and didn't keep that symmetry.", "Through its 6 O, Ca shares edges with 12 Mg, and corners with 2 Ca (Ca–O–Ca 180°) and 4 Mg. Through its 6 O, Cu shares edges with 12 Mg, and corners with 2 Cu (Cu–O–Cu 180°) and 4 Mg. Through its 6 O, each Mg shares edges with 0 to 2 Ca, 0 to 2 Cu and 10 to 12 Mg, and corners with 0 to 2 Ca, 0 to 2 Cu and 2 to 6 Mg (Mg–O–Mg 174 to 180°).", "Another structure of this formula, one from the Materials Project in space group Pmmm too but with its atoms arranged differently, lies 6 meV per atom below the crystal. That structure has a formation energy of −2.880 eV per atom and 9.6 Å³ per atom, and is listed with 32 atoms in its primitive cell. On its own mesh of k-points, that structure's gap is 1.4 eV in r²SCAN+U (a full calculation may find another magnetic order, and a gap that differs by about 1 eV).", "Occupations of the d shells' natural orbitals, out of 1 for each spin, with U = 3 eV on Cu: Cu, majority 1.00 × 3, 0.99 × 2 and minority 1.00 × 4, 0.33.", "The electrons with a U may settle in several states, and this is the lowest that a search found in this cell. The orbitals with a U have less symmetry than the starting structure, and the atoms were free to follow.", "Whether the band gap is direct is left open, since the calculated cell, of 64 atoms, is nearly 32 copies of a smaller one, whose bands it folds together."]}, "run_times": {"relaxation_and_ground_state": ["The learned potential PET-MAD, first guess at the structure, which DFT may not use (32 atoms): 11 s on 4 vCPUs (AMD EPYC).", "r²SCAN+U single point (32 atoms, 32 k-points, spin-polarised): 93 s on 4 vCPUs (Intel Xeon).", "r²SCAN+U search for the lowest filling of the orbitals, 3 runs (spin-polarised, light settings): from 52 s (64 atoms, 4 k-points) to 9.3 min (32 atoms, 8 k-points) on 4 vCPUs (Intel Xeon), summing to 12 min.", "r²SCAN+U single point, 5 runs (32 atoms, 32 k-points): from 25 s (light settings) to 55 s (spin-polarised, light settings) on 4 vCPUs (Intel Xeon), summing to 3.7 min.", "r²SCAN+U single point, 10 runs (spin-polarised, light settings): from 7 s (32 atoms, 54 k-points) to 28 s (64 atoms, 16 k-points) on 16 vCPUs, summing to 3.1 min.", "r²SCAN+U relaxation, 6 runs (spin-polarised): from 13 s (32 atoms, 32 k-points, 5 steps) to 2.4 min (64 atoms, 54 k-points, 2 steps) on 16 vCPUs, summing to 4.3 min.", "r²SCAN+U single point with band energies, 2 runs (64 atoms, 54 k-points, spin-polarised): 42 s (bands at 18 k-points) and 45 s (bands at 44 k-points) on 16 vCPUs (AMD EPYC).", "Together these used 3.6 vCPU-hours."]}}